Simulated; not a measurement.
{"formula": "(H3O)SO3F", "space_group": "Pnma", "property": "spin–orbit splittings at the band edges", "method": {"name": "r²SCAN with spin–orbit coupling", "program": "dft", "known_error": "In our tests on 11 semiconductors with no atom heavier than tellurium, r²SCAN's split-off energies were typically 5% under the measured ones (in Carrier and Wei, arXiv:cond-mat/0403409), while its gaps are usually too narrow, and its spin splittings have had only one test against measurement (Sakano et al., arXiv:1205.3005)."}, "notes": ["The bands, and so the gap, were made self-consistent with spin–orbit coupling, with no atom moved.", "The crystal has an inversion, which with time reversal keeps every level twofold, so no band's spins are split.", "Coordinates of k are in the reciprocal axes of the conventional cell.", "The remaining notes are on the crystal's structure and ground state.", "In a crystal of molecules, the gap in r²SCAN+rVV10 was typically 35 to 45% narrower than by G₀W₀ in our tests."], "values": {"r²SCAN_gap_without_the_coupling_eV": 6.49, "r²SCAN_gap_with_the_coupling_eV": 6.49, "valence_top_at": "near k = (0, 0, 0.42)", "conduction_bottom_at": "Γ", "valence_spin_splitting_meV": 0, "valence_spin_splitting_coefficient_α_eV_Å": 0, "conduction_spin_splitting_meV": 0, "conduction_spin_splitting_coefficient_α_eV_Å": 0}, "structure": {"cell": {"a": 7.726, "b": 6.338, "c": 7.181}, "sites": [["H", "4c", 0.2322, 0.25, 0.0813], ["H", "8d", 0.0728, 0.1198, 0.1848], ["S", "4c", 0.0464, 0.25, 0.6919], ["O", "4c", 0.1489, 0.25, 0.1853], ["O", "4c", 0.4153, 0.25, 0.9498], ["O", "8d", 0.0606, 0.0594, 0.8024], ["F", "4c", 0.2214, 0.25, 0.5781]], "relaxed_in": "r²SCAN+rVV10", "starting_structure": "a calculated one from the Materials Project"}, "ground_state": {"method": "r²SCAN+rVV10", "program": "dft", "energy_above_hull_meV_per_atom": 0, "magnetic_order": "none"}, "notes_on_the_results": {"notes": ["Without the coupling, neither edge is a threefold level that lies clear of the other bands, so no split-off energy is given."]}, "run_times": {"this_property": ["r²SCAN single point (36 atoms, 36 k-points): 11 s on 4 vCPUs (AMD EPYC).", "r²SCAN single point (36 atoms, 120 k-points): 9 s on 16 vCPUs (AMD EPYC).", "r²SCAN single point with band energies (36 atoms, 36 k-points, bands at 55 k-points): 11 s on 16 vCPUs (AMD EPYC).", "r²SCAN single point with band energies, 2 runs (36 atoms, 36 k-points): 14 s (bands at 8 k-points) and 14 s (bands at 7 k-points) on 4 vCPUs (AMD EPYC).", "r²SCAN+SOC single point with band energies (36 atoms, 36 k-points, with a search for the band edges over many further k-points): 22 s on 16 vCPUs (AMD EPYC).", "Together these used 14 vCPU-minutes."]}}